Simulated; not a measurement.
{"property": "migration barrier of a dopant or an impurity", "host": "La2O3", "host_structure": "hexagonal", "guest": "H", "defect": "interstitial H", "charge": -1, "unpaired_electrons": 0, "choice_of_charge": "A rough first look in r²SCAN tried the charges +1 and −1. This one was taken as the lowest of those over part of the gap. It needn't be the stable one at a given Fermi level.", "definition": "The highest point of the lowest path that was found on which the guest can travel without end in at least one direction, counted from the defect's lowest form (a form is a relaxed local minimum), at a fixed charge and spin. As for diffusion in equilibrium, the path needn't pass through that form, though a guest that starts there has to get out of it first. The guest may take a host atom's site while that atom stays beside it (within 3.3 Å for the lowest form, unless the path has a lower one, and about 4.7 Å on the way, or 0.3 Å more in the larger cell). It leaves out the energy to form the defect, and any trapping at others.", "method": "Plane-wave PAW DFT in our DFT code, on the host's r²SCAN lattice, with the supercell fixed and all atoms free. Forms were relaxed from many starts and joined by climbing-image elastic bands, in r²SCAN at 420 eV, in 90 sites with one mean-value k-point. The search then went on from its low forms and hops in 240 sites with the Γ point. In all it took 50 relaxations and 20 bands in r²SCAN. r²SCAN's barrier is from single points on the deciding structures, at 520 eV with one mean-value k-point. HSE06's adds to each of those the change from r²SCAN to HSE06 in the 90-site cell, where both relaxed the forms and the bands. HSE06 had no search of its own. The barrier has no spin polarisation. Single points at 420 eV, with the searches' k-points, then tested the lowest form and the highest saddle against r²SCAN's triplet and, if that lay under 2.5 eV above, against a start with opposite spins. Warnings about magnetism can come from those. A charged cell has a uniform background, and no correction, which would nearly cancel in a barrier. There is no zero-point, thermal, spin–orbit or added dispersion term.", "known_errors": "Against measured barriers of interstitials, r²SCAN missed 13 in covalent semiconductors, mostly silicon, by 0.11 eV on average (at worst 0.75 too low); 5 of H, Li and He in TiO₂, SnO₂ and In₂O₃ by 0.42 eV on average (at worst 1.15 too low); and 10 loosely measured ones, most in nitrides, by 0.43 eV on average (at worst 1.15 too low). HSE06 did about as well. None was of a halogen or in HfO₂, ZrO₂ or Al₂O₃, and a measured barrier can include trapping or be along a harder direction. The search can miss a lower form or path. A second one, with other random starts and twice the effort, moved 3 of 97 barriers by over 0.1 eV. VASP, on the same structures, came within 0.02 eV of 18 r²SCAN barriers of closed-shell defects in hosts with a gap, on average, and 0.11 at worst.", "migration_barrier_eV": {"r2SCAN": 1.24, "HSE06": 1.16}, "r2SCAN_barrier_is_for_travel": "within the (0 0 1) plane", "directions": {"about": "These are r²SCAN's as relaxed, and those by extent count from form A. Directions and planes are in the conventional cell, and stand for their equivalents, which together may span more dimensions than one path does. All but the lowest had a lighter search, and so are upper bounds.", "r2SCAN_barriers_by_extent_of_travel_eV": {"within the (0 0 1) plane": 1.24, "in all three dimensions": 1.9}}, "path": {"about": "Structures and energies here are r²SCAN's as relaxed, before the final single points, and energies count from form A. A letter stands for all of a form's copies by symmetry, and a hop may be taken either way. Up to five of the lowest forms are listed, with those on the path. Other atoms than those named may lie well off their sites.", "forms": {"A": {"r2SCAN_energy_eV": 0.0, "is": "H between the sites. Nearest to the guest are 6 O at 2.56 Å, 6 La at 2.65 to 2.67 Å and 2 O at 3.02 to 3.04 Å."}, "B": {"r2SCAN_energy_eV": 0.88, "is": "H between the sites. Nearest to the guest are 1 O at 2.08 Å, 1 La at 2.14 Å, 3 La at 2.41 Å and 3 O at 2.58 Å."}, "C": {"r2SCAN_energy_eV": 3.41, "is": "H 0.9 Å from a site of O. Nearest to the guest are 1 O at 1.00 Å and 1 O at 1.58 Å."}}, "hops": [{"hop": 1, "between": ["B", "B"], "largest_moves": "H by 2.5 Å", "r2SCAN_energies_along_it_eV": [0.88, 0.94, 1.13, 1.24, 1.1, 0.95, 0.88], "is_the_highest": true}], "a_sequence_of_hops_that_repeats": [1], "at_the_highest_saddle": "Nearest to the guest are 2 La at 2.07 Å and 4 O at 2.46 to 2.55 Å.", "r2SCAN_top_of_the_lowest_path_found_that_passes_through_A_as_relaxed_eV": 1.9}, "r2SCAN_as_relaxed_by_sites_in_the_supercell_eV": {"90": 1.24, "240": 1.24, "90, for the larger cell's form and saddle": 1.24}, "structures": {"about": "The cells are the host's r²SCAN ones. The atoms are those within 4.5 Å of the guest, in Å from it, as r²SCAN relaxed them. The saddle needn't lie beside the lowest form.", "space_group": "P-3m1 (164)", "conventional_cell_ang": [[3.936, 0.0, 0.0], [-1.968, 3.408, 0.0], [0.0, 0.0, 6.124]], "supercell_ang": [[15.743, 0.0, 0.0], [-7.872, 13.634, 0.0], [0.0, 0.0, 18.372]], "lowest_form": ["H 0.00 0.00 0.00", "O -2.07 -1.19 0.92", "O 2.07 -1.19 0.92", "O 0.00 2.39 0.92", "O 0.00 -2.38 -0.95", "O -2.06 1.19 -0.94", "O 2.06 1.19 -0.94", "La 0.01 -2.20 1.48", "La -1.90 1.10 1.48", "La 1.91 1.10 1.48", "La -1.90 -1.10 -1.50", "La 1.91 -1.10 -1.50", "La 0.00 2.21 -1.51", "O 0.00 0.00 3.02", "O -0.01 0.00 -3.04"], "highest_saddle": ["H 0.00 0.00 0.00", "La 0.00 -1.25 1.65", "La 0.00 1.25 -1.65", "O -2.46 0.00 0.00", "O 2.46 0.00 0.00", "O 0.00 -1.09 -2.30", "O 0.00 1.09 2.30", "La 1.96 -2.18 -1.51", "La -1.96 -2.18 -1.51", "La 1.96 2.18 1.51", "La -1.96 2.18 1.51", "O 0.00 -3.34 0.03", "O 0.00 3.34 -0.03", "O -2.01 -2.29 2.24", "O 2.01 -2.29 2.24", "O -2.01 2.29 -2.24", "O 2.01 2.29 -2.24", "O 0.00 1.19 -4.12", "O 0.00 -1.19 4.12", "La -3.97 -1.12 1.53", "La -3.97 1.12 -1.53", "La 3.97 -1.12 1.53", "La 3.97 1.12 -1.53"]}, "warnings_in_any_run_including_those_set_aside": {"cutoff_below_recommended": "The cutoff of 420 eV is below the recommended 500 eV."}, "run_times": ["a first look at one charge, with several r²SCAN relaxations side by side, in our DFT code (91 atoms): 357 s on 16 vCPUs (AMD EPYC).", "a stretch of the search, which is many r²SCAN relaxations and elastic bands, in our DFT code, 3 runs (91 to 241 atoms): 987 to 3,283 s each on 16 vCPUs (AMD EPYC).", "r²SCAN single point, in our DFT code, 2 runs (91 atoms): 28 to 34 s each on 16 vCPUs (AMD EPYC).", "r²SCAN single point, at the higher cutoff and on the finer mesh, in our DFT code, 2 runs (241 atoms): 144 to 202 s each on 16 vCPUs (AMD EPYC).", "relaxations in r²SCAN and then in HSE06, in our DFT code (91 atoms): 113 s on 16 vCPUs (AMD EPYC).", "elastic bands in r²SCAN and then in HSE06, with their ends' relaxations, in our DFT code (91 atoms): 508 s on 16 vCPUs (AMD EPYC).", "HSE06 single point, in our DFT code (91 atoms): 84 s on 16 vCPUs (AMD EPYC).", "r²SCAN single points that test a closed shell against spin-polarised states, in our DFT code, 3 runs (91 to 241 atoms): 90 to 432 s each on 16 vCPUs (AMD EPYC)."]}